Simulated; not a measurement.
{"material": "AlN with Mg on 16.7% of the cation sites and Hf on 16.7% of the cation sites, as a (0001) film at +3% biaxial strain", "series": ["AlN with 8 Mg on cation sites and 8 X on cation sites, in a cell of 48 formula units, as a film at +3% strain: the element X changes", "AlN with n Mg on cation sites and n Hf on cation sites, in a cell of 48 formula units, as a film at +3% strain: the number n changes", "AlN with 8 Mg on cation sites and 8 Hf on cation sites, in a cell of 48 formula units, as a film: the strain changes", "AlN with 8 X on cation sites and 8 Hf on cation sites, in a cell of 48 formula units, as a film at +3% strain: the element X changes"], "method": "Plane-wave PAW DFT in our DFT code, with static nuclei, in a neutral periodic cell of 48 formula units, Al32Mg8Hf8N48. Structures were searched with the learned potential PET-MAD, which also proposed the steps, and relaxed on r²SCAN+rVV10's forces at the k-point (¼, ¼, ¼). Values in r²SCAN, PBEsol and LDA are each relaxed again in that functional, on its own lattice, and HSE06's are single points on the r²SCAN+rVV10 structures. Energies, gaps and charges are taken on four k-points that include Γ, after a search for lower electronic states, which also tries spin in the main method, and in the others if the gap is narrow. A gap is between the last filled and the first empty level there, a defect's included. The smooth cutoff is centred at 570 eV, or 510 eV in HSE06. The film is a bulk cell with no surfaces, whose plane is held at this strain from the same composition's stress-free wurtzite phase (positive is tensile). Its height is free. The cations are in one fixed quasi-random arrangement. Coordinations are Hoppe's effective ones, with their weighted bond lengths. The layered structure is the wurtzite's own cell, relaxed with each column's mean buckling held at zero, so it needn't be a minimum. Two cells' levels are lined up by the mean electrostatic potential at their N atoms. There is no vibrational, surface or interface energy.", "known_errors": ["The checks against measurements give mean differences, for r²SCAN+rVV10 unless another method is named. Our marks were set beforehand. A value's is in brackets, and changes between compositions or stresses have to be within 50% of their size, with 80% going the right way.", "The lattice constant a, against AlScN and GaScN films: 0.8% off on 13 values (mark 1%); the changes are 31% off; 9 of 9 go the right way. This met our marks.", "The ratio c/a, against AlScN, AlBN, GaScN and ZnMgO films: 0.9% off on 20 values (mark 1.5%); the changes are 33% off; 12 of 12 go the right way. This met our marks.", "The HSE06 gap, against AlScN, AlBN, AlYN and ZnMgO films: 12% off on 13 values (mark 10%); the changes are 39% off; 7 of 8 go the right way. This missed our marks.", "The dopant's share past which rock salt is lower than wurtzite, against where it first appears in films: 33% off on 4 values (mark 25%). This missed our marks. It's 49% against 35 to 40% in AlScN, 37% against 58% in ZnMgO, and 19% against 30% in AlCrN.", "Other dopants weren't checked, nor the effects of vacancies or strain.", "VASP's r²SCAN+rVV10 differs by 1% on 7 energies (of 339 meV per formula unit on average).", "In undoped crystals, on 33 energies (of 350 meV per formula unit on average), the differences from the RPA are 3% for r²SCAN+rVV10, 5% for r²SCAN, 9% for PBEsol, 6% for LDA and 4% for HSE06.", "A doped cell's stress-free phases are searched twice, the second time harder. So a lower form may remain.", "Another quasi-random arrangement of the dopants changed 36 energies between phases by 5% on average, and 27 meV per formula unit at most."], "energy_over_the_wurtzite_phase_meV_per_formula_unit": {"layered hexagonal (held flat)": {"r²SCAN+rVV10": 83.3, "r²SCAN": 93.1, "PBEsol": 59.2, "LDA": 52.8, "HSE06": 88.8, "methods_agree_on_the_sign": "yes"}}, "lowest_of_these": {"r²SCAN+rVV10": "wurtzite", "r²SCAN": "wurtzite", "PBEsol": "wurtzite", "LDA": "wurtzite", "HSE06": "wurtzite"}, "changes": {"from": "AlN with Mg on 16.7% of the cation sites and Hf on 16.7% of the cation sites, as a (0001) film at 0% biaxial strain", "the layered hexagonal (held flat) phase's energy over the wurtzite phase's, in meV per formula unit": {"r²SCAN+rVV10": -170.9, "r²SCAN": -169.8, "PBEsol": -163.0, "LDA": -167.7, "HSE06": -168.3, "methods_agree_on_the_sign": "yes"}, "the wurtzite phase's gap, in eV": {"r²SCAN+rVV10": -0.28, "r²SCAN": -0.26, "PBEsol": -0.32, "LDA": -0.37, "HSE06": -0.29, "methods_agree_on_the_sign": "yes"}, "the wurtzite phase's last filled and first empty levels, in eV": {"HSE06": [0.17, -0.12]}}, "phases": {"wurtzite": {"search": "PET-MAD relaxed 17 starts, of which 17 kept this phase, and r²SCAN+rVV10 refined 1.", "r²SCAN+rVV10": {"a_A": 3.333, "c_A": 4.844, "c_over_a": 1.454, "mean_u": 0.4075, "least_and_most_buckling_of_a_column_A": [0.24, 0.56], "volume_per_cation_site_A3": 23.3, "by_element": {"Al": {"coordination": 3.9, "bond_A": 1.922, "bader_charge_e": 2.49}, "Mg": {"coordination": 4.0, "bond_A": 2.092, "bader_charge_e": 1.7}, "Hf": {"coordination": 4.1, "bond_A": 2.071, "bader_charge_e": 2.35}, "N": {"coordination": 3.8, "bond_A": 1.963, "bader_charge_e": -2.34}}, "mean_stress_in_the_plane_GPa": 8.2}, "r²SCAN": {"a_A": 3.337, "c_A": 4.865}, "PBEsol": {"a_A": 3.341, "c_A": 4.823}, "LDA": {"a_A": 3.315, "c_A": 4.768}, "gap_eV": {"r²SCAN+rVV10": 2.38, "r²SCAN": 2.42, "PBEsol": 1.94, "LDA": 1.85, "HSE06": 3.18}}, "layered hexagonal (held flat)": {"r²SCAN+rVV10": {"a_A": 3.333, "c_A": 4.372, "c_over_a": 1.312, "mean_u": 0.5, "least_and_most_buckling_of_a_column_A": [0.0, 0.0], "volume_per_cation_site_A3": 21.03, "by_element": {"Al": {"coordination": 4.1, "bond_A": 1.921, "bader_charge_e": 2.52}, "Mg": {"coordination": 4.5, "bond_A": 2.063, "bader_charge_e": 1.7}, "Hf": {"coordination": 4.6, "bond_A": 2.063, "bader_charge_e": 2.33}, "N": {"coordination": 4.2, "bond_A": 1.962, "bader_charge_e": -2.35}}, "mean_stress_in_the_plane_GPa": -9.8}, "r²SCAN": {"a_A": 3.337, "c_A": 4.384}, "PBEsol": {"a_A": 3.341, "c_A": 4.367}, "LDA": {"a_A": 3.315, "c_A": 4.324}, "gap_eV": {"r²SCAN+rVV10": 1.33, "r²SCAN": 1.36, "PBEsol": 0.98, "LDA": 0.9, "HSE06": 2.05}, "last_filled_and_first_empty_levels'_shifts_from_the_wurtzite_phase_eV": {"HSE06": [0.57, -0.55]}}}, "r²SCAN+rVV10_structure_of_the_wurtzite_phase": {"cell_A": [[9.999, 0.0, 0.0], [0.0, 11.546, 0.0], [0.0, 0.0, 9.689]], "fractional_positions": {"Al": "0.9941 0.0084 0.0018; 0.1664 0.2402 0.0052; 0.0022 0.1606 0.2538; 0.9927 0.0056 0.5048; 0.1590 0.2504 0.5043; 0.9982 0.1703 0.7525; 0.1686 0.4083 0.7506; 0.9942 0.6731 0.2571; 0.1618 0.9305 0.2535; 0.9945 0.4954 0.5157; 0.9877 0.6695 0.7472; 0.1648 0.9333 0.7530; 0.3310 0.1670 0.2593; 0.5054 0.4028 0.2558; 0.5067 0.2450 0.5153; 0.3386 0.4935 0.0079; 0.5054 0.7539 0.9923; 0.5054 0.9266 0.2591; 0.5142 0.7559 0.5110; 0.4996 0.9146 0.7523; 0.8330 0.2385 0.9992; 0.6659 0.1580 0.2564; 0.6700 0.9968 0.5036; 0.8322 0.2432 0.5068; 0.6726 0.1604 0.7496; 0.8256 0.4097 0.7516; 0.6578 0.4981 0.9934; 0.8348 0.9245 0.2557; 0.6730 0.5013 0.5119; 0.8283 0.7556 0.5059; 0.6717 0.6682 0.7592; 0.8359 0.9243 0.7551", "Mg": "0.1629 0.4070 0.2430; 0.3378 0.0012 0.9992; 0.3385 0.0025 0.4910; 0.3287 0.1606 0.7365; 0.5038 0.4177 0.7408; 0.3432 0.6640 0.7533; 0.6691 0.9950 0.9972; 0.8304 0.7632 0.9927", "Hf": "0.9985 0.4968 0.9793; 0.1601 0.7609 0.9797; 0.1628 0.7573 0.5074; 0.4998 0.2485 0.9797; 0.3359 0.6711 0.2288; 0.3311 0.4918 0.4897; 0.8338 0.4094 0.2452; 0.6722 0.6697 0.2355", "N": "0.9976 0.0030 0.2003; 0.1627 0.2339 0.1998; 0.9947 0.1670 0.4492; 0.1472 0.4153 0.4562; 0.9992 0.0081 0.6981; 0.1487 0.2551 0.6971; 0.9989 0.1721 0.9494; 0.1789 0.4106 0.9556; 0.9930 0.5151 0.1929; 0.1534 0.7587 0.2056; 0.9898 0.6604 0.4583; 0.1457 0.9214 0.4474; 0.9953 0.4981 0.7183; 0.1529 0.7571 0.7205; 0.9940 0.6669 0.9409; 0.1529 0.9311 0.9494; 0.3344 0.0009 0.2260; 0.5041 0.2444 0.2028; 0.3334 0.1901 0.4555; 0.5189 0.4108 0.4552; 0.3330 0.9821 0.7022; 0.5158 0.2424 0.7093; 0.3238 0.1725 0.9525; 0.4971 0.4261 0.9557; 0.3478 0.4923 0.2138; 0.5051 0.7651 0.1951; 0.3439 0.6745 0.4498; 0.5189 0.9083 0.4508; 0.3189 0.4941 0.6949; 0.5175 0.7491 0.7025; 0.3382 0.6612 0.9826; 0.5005 0.9044 0.9443; 0.6694 0.0001 0.2134; 0.8338 0.2361 0.1984; 0.6694 0.1648 0.4533; 0.8337 0.4147 0.4579; 0.6705 0.9988 0.6997; 0.8336 0.2497 0.7006; 0.6786 0.1674 0.9439; 0.8190 0.4068 0.9564; 0.6586 0.4900 0.1955; 0.8432 0.7604 0.2115; 0.6704 0.6635 0.4502; 0.8359 0.9172 0.4541; 0.6832 0.5087 0.7040; 0.8313 0.7536 0.7027; 0.6600 0.6595 0.9622; 0.8479 0.9278 0.9438"}}, "run_times": ["one phase's search with PET-MAD, and its r²SCAN+rVV10 relaxations in our DFT code, 2 runs (96 atoms): 214 to 272 s each on 8 vCPUs (AMD EPYC).", "one phase's r²SCAN+rVV10 relaxations in our DFT code as a clamped film, with starts and steps from PET-MAD (96 atoms): 141 s on 8 vCPUs (AMD EPYC).", "one route's r²SCAN+rVV10 relaxations and elastic bands in our DFT code, with starts and steps from PET-MAD (96 atoms): 577 s on 8 vCPUs (AMD EPYC 9755).", "r²SCAN+rVV10 single points in our DFT code, with a search for lower electronic states and Bader charges (96 atoms): 807 s on 8 vCPUs (AMD EPYC 9755).", "the phases, bands and saddle relaxed again in r²SCAN, in our DFT code, with steps from PET-MAD (96 atoms): 699 s on 8 vCPUs (AMD EPYC 9755).", "r²SCAN single points in our DFT code, with a search for lower electronic states (96 atoms): 366 s on 8 vCPUs (AMD EPYC 9755).", "the phases, bands and saddle relaxed again in PBEsol, in our DFT code, with steps from PET-MAD (96 atoms): 374 s on 8 vCPUs (AMD EPYC 9755).", "PBEsol single points in our DFT code, with a search for lower electronic states (96 atoms): 58 s on 8 vCPUs (AMD EPYC 9755).", "the phases, bands and saddle relaxed again in LDA, in our DFT code, with steps from PET-MAD (96 atoms): 442 s on 8 vCPUs (AMD EPYC 9755).", "LDA single points in our DFT code, with a search for lower electronic states (96 atoms): 48 s on 8 vCPUs (AMD EPYC 9755).", "HSE06 single points in our DFT code, with a search for lower electronic states (96 atoms): 59 s on one H100."]}